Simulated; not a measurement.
{"formula": "Li6GeBr8", "space_group": "Fm-3m", "property": "effective masses", "method": {"name": "r²SCAN without spin–orbit coupling or phonons, as the bare bands' conductivity masses, averaged over each edge's carriers at 300 K", "program": "The DFT code and BoltzTraP2 26.3.1", "known_error": "In our tests against HSE06 with spin–orbit coupling, r²SCAN's mean masses were 8% off for the electrons of 12 semiconductors and 13% off for the holes of nine, which were mostly too light."}, "notes": ["The distance to the next band is the least at one k-point, among the states within 0.1 eV of the edge.", "The remaining notes are on the crystal's structure and ground state.", "The gap of a halide in r²SCAN is typically 25 to 35% too narrow, by our tests."], "structure": {"cell": {"a": 11.068}, "sites": [["Li", "24d", 0, 0.25, 0.25], ["Ge", "4a", 0, 0, 0], ["Br", "8c", 0.25, 0.25, 0.25], ["Br", "24e", 0.2518, 0, 0]], "relaxed_in": "r²SCAN", "starting_structure": "a calculated one from the Alexandria database"}, "values": {"electron_mass_mₑ": 0.55, "electron_density_of_states_mass_mₑ": 1.5, "effective_density_of_conduction_states_at_300_K_per_cm3": 4.4e+19, "conduction_bottom_at": "L", "distance_to_the_next_conduction_band_eV": 0.78, "hole_mass_mₑ": 1.8, "hole_density_of_states_mass_mₑ": 7.1, "effective_density_of_valence_states_at_300_K_per_cm3": 4.7e+20, "valence_top_at": "W", "distance_to_the_next_valence_band_eV": 1.24}, "ground_state": {"method": "r²SCAN", "program": "dft", "energy_above_hull_meV_per_atom": 18, "magnetic_order": "none"}, "run_times": {"this_property": ["r²SCAN single point with band energies (15 atoms, 3×3×3 k-mesh, bands at 16 k-points): 6 s on 4 vCPUs (AMD EPYC).", "r²SCAN single point with band energies, 4 runs (15 atoms, 3×3×3 k-mesh): from 7 s (bands at 95 k-points) to 23 s (bands at 320 k-points) on 16 vCPUs (Intel Xeon), summing to 65 s.", "BoltzTraP2, band interpolation and Boltzmann transport (15 atoms, 4 bands, 315 irreducible k-points): 4 s on 4 vCPUs (Intel Xeon).", "Together these used 18 vCPU-minutes."]}}